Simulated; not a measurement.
{"formula": "Pd6BP", "space_group": "R-3", "property": "electric field gradients and quadrupole couplings", "method": {"name": "r²SCAN", "program": "dft", "known_error": "In our tests on 74 crystals, 83 quadrupole couplings of various elements lay typically 10% from the measured ones, and within 25% four times in five, though small ones can be far off."}, "notes": ["The gradients are for atoms at rest. Vzz is the tensor's principal value of largest size. A coupling is the size of eQVzz/h, for the isotope's tabulated quadrupole moment Q (Stone, IAEA, INDC(NDS)-0833, 2021)."], "caution": "Some of these results are doubtful; see the notes after them.", "values": {"sites": {"Pd": {"Vzz_1e21_V_per_m2": null}, "B": {"Vzz_1e21_V_per_m2": 0.14, "asymmetry": 0.0, "Vzz_axis": "along c", "isotope": "11B", "quadrupole_coupling_size_MHz": 0.14, "highest_NQR_line_MHz": 0.07}, "P": {"Vzz_1e21_V_per_m2": 2.34, "asymmetry": 0.0}}}, "structure": {"cell": {"a": 5.312, "c": 14.143}, "sites": [["Pd", "18f", 0.0122, 0.3691, 0.4141], ["B", "3a", 0, 0, 0], ["P", "3b", 0, 0, 0.5]], "relaxed_in": "r²SCAN", "starting_structure": "a calculated one from the Alexandria database"}, "ground_state": {"method": "r²SCAN", "program": "dft", "energy_above_hull_meV_per_atom": 34, "magnetic_order": "none"}, "notes_on_the_results": {"notes": ["In 10²¹ V/m², Vzz comes out as +4.5 (asymmetry 0.75) at Pd. That isn't given as a value, since it's what is left of large parts that cancel, on which our codes have disagreed.", "By Löwdin's projections, B's p orbital along the axis of Vzz holds 0.80 electrons, and the two across it 0.83 each on average. These counts move charge from anions to cations, so they compare only between sites with like neighbours, and to about 0.03 electron. In our tests an imbalance of under 0.2 electron followed the gradient poorly.", "At P, a coarser mesh of k-points may change the gradient by up to a quarter, or by 0.04 × 10²¹ V/m² where it is small."]}, "run_times": {"this_property": ["r²SCAN single point with electric field gradients, 2 runs (8 atoms): 11 s (12×12×12 k-mesh) and 16 s (3,584 k-points) on 16 vCPUs (AMD EPYC).", "r²SCAN single point (8 atoms, 800 k-points): 29 s on 4 vCPUs (AMD EPYC).", "Together these used 9.1 vCPU-minutes."]}}